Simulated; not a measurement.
{"formula": "W3MoTe6Se2", "space_group": "P3m1", "property": "effective masses", "method": {"name": "r²SCAN+rVV10 without spin–orbit coupling or phonons, as the bare bands' conductivity masses, averaged over each edge's carriers at 300 K", "program": "The DFT code and BoltzTraP2 26.3.1"}, "notes": ["A carrier's mass is the harmonic mean over directions.", "The distance to the next band is the least at one k-point, among the states within 0.1 eV of the edge.", "Spin–orbit coupling on its heavy atoms can change the masses markedly.", "Values are capped at 50 mₑ. A heavier mass is only rough, and the interpolation's noise can make it far too light.", "The remaining notes are on the crystal's structure and ground state.", "The ground state's two gaps alone don't show whether spin–orbit coupling has inverted the bands.", "With spin–orbit coupling a gap in r²SCAN+rVV10 is usually too narrow, unless the bands are inverted, so it needn't be nearer the real one than the gap without."], "caution": "Some of these results are doubtful; see the notes after them.", "structure": {"cell": {"a": 3.474, "c": 27.931}, "sites": [["W", "1a", 0, 0, 0], ["W", "1a", 0, 0, 0.4999], ["W", "1b", "1/3", "2/3", 0.7432], ["Mo", "1b", "1/3", "2/3", 0.2566], ["Te", "1a", 0, 0, 0.1914], ["Te", "1a", 0, 0, 0.3217], ["Te", "1a", 0, 0, 0.6779], ["Te", "1a", 0, 0, 0.8086], ["Te", "1b", "1/3", "2/3", 0.0654], ["Te", "1b", "1/3", "2/3", 0.9346], ["Se", "1b", "1/3", "2/3", 0.4423], ["Se", "1b", "1/3", "2/3", 0.5575]], "relaxed_in": "r²SCAN+rVV10", "starting_structure": "a calculated one from the Alexandria database"}, "values": {"electron_mass_mₑ": 0.46, "electron_masses_by_direction_mₑ": {"in the ab plane": 0.31, "along c": "over 50"}, "electron_density_of_states_mass_mₑ": 0.94, "effective_density_of_conduction_states_at_300_K_per_cm3": 2.3e+19, "conduction_bottom_at": "K", "distance_to_the_next_conduction_band_eV": 0.72, "hole_mass_mₑ": 0.77, "hole_masses_by_direction_mₑ": {"in the ab plane": 0.52, "along c": "over 50"}, "hole_density_of_states_mass_mₑ": 1.2, "effective_density_of_valence_states_at_300_K_per_cm3": 3.4e+19, "valence_top_at": "K", "distance_to_the_next_valence_band_eV": 0.11}, "ground_state": {"method": "r²SCAN+rVV10", "program": "dft", "energy_above_hull_meV_per_atom": 42, "magnetic_order": "none"}, "notes_on_the_results": {"notes": ["Electrons, whose edge lies at K: 0.31 mₑ in the ab plane and over 100000 along c, with a harmonic mean of 0.46. Their density-of-states mass, with all bands and valleys, is 0.94 mₑ. At the edge's own wavevector, the next band lies 0.78 eV higher. Among the states within 0.1 eV of the edge, that vertical distance falls to about 0.72 eV.", "Holes, whose edge lies at K: 0.52 mₑ in the ab plane and 71 along c, with a harmonic mean of 0.77. Their density-of-states mass, with all bands and valleys, is 1.22 mₑ. At the edge's own wavevector, the next band lies 0.13 eV lower. Among the states within 0.1 eV of the edge, that vertical distance falls to about 0.11 eV.", "Spin–orbit coupling may invert these bands, which would make these masses false.", "The remaining notes are on the crystal's structure and ground state.", "In r²SCAN+rVV10, a gap as narrow as this crystal's is often half the real one, or less."], "on_the_method": {"known_error": "Spin–orbit coupling takes much of this crystal's gap, so these masses can be far off, which our tests don't cover."}}, "run_times": {"this_property": ["r²SCAN+rVV10 single point with band energies, 5 runs (12 atoms, 144 k-points): from 12 s (bands at 27 k-points) to 76 s (bands at 320 k-points) on 16 vCPUs (AMD EPYC), summing to 2.9 min.", "r²SCAN+rVV10 single point with band energies (12 atoms, 144 k-points, bands at 1 k-point): 23 s on 4 vCPUs (AMD EPYC).", "BoltzTraP2, band interpolation and Boltzmann transport (12 atoms, 4 bands, 120 irreducible k-points): 4 s on 4 vCPUs (Intel Xeon).", "Together these used 49 vCPU-minutes."]}}